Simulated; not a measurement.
{"formula": "KMnO2", "space_group": "P2_1/m", "property": "Bader charges", "method": {"name": "r²SCAN+U (U = 1.7 eV on Mn), with Bader's analysis of the density", "program": "our DFT code", "known_error": "In our tests on over 100 crystals, our DFT code's and VASP's mean charges of an element differed by 0.01 e in the median, and by about 0.3 e at most, in perchlorates, where our DFT code's match a calculation with all the electrons."}, "notes": ["A Bader charge is not an oxidation state: in a salt it's usually smaller, and in an alloy it also counts how the atoms share the space.", "Our own script averages the atoms' charges, and gives any maximum of the density on a bond between two like atoms of a non-metal or metalloid to those atoms.", "The remaining notes are on the crystal's structure and ground state.", "In our tests on oxides, the gap in r²SCAN with a U missed measured ones by 0.5 eV on average, and was about as often too wide as too narrow.", "r²SCAN+U can choose the wrong magnetic order, or give one to a crystal that really has none."], "caution": "The crystal's structure or ground state is in some doubt; see the notes after the results.", "values": {"mean_charges_e": {"K": 0.83, "Mn": 1.72, "O": -1.28}, "mean_basin_volumes_Å3": {"K": 19.1, "Mn": 9.8, "O": 15.1}}, "structure": {"cell": {"a": 6.239, "b": 11.32, "c": 10.107, "beta": 94.68}, "sites": [["K", "2e", 0.0767, 0.25, 0.178], ["K", "2e", 0.8325, 0.25, 0.5758], ["K", "4f", 0.0636, 0.6054, 0.1166], ["K", "4f", 0.1874, 0.0361, 0.4137], ["Mn", "2e", 0.3588, 0.25, 0.7201], ["Mn", "2e", 0.6214, 0.25, 0.272], ["Mn", "4f", 0.3637, 0.001, 0.7303], ["Mn", "4f", 0.4857, 0.1251, 0.0108], ["O", "2e", 0.2955, 0.25, 0.9452], ["O", "2e", 0.687, 0.25, 0.0547], ["O", "4f", 0.1646, 0.1213, 0.6691], ["O", "4f", 0.1921, 0.6276, 0.6587], ["O", "4f", 0.3078, 0.5018, 0.9424], ["O", "4f", 0.4235, 0.1222, 0.2289], ["O", "4f", 0.4318, 0.6263, 0.2666]], "relaxed_in": "r²SCAN+U (U = 1.7 eV on Mn)", "starting_structure": "a calculated one from the Materials Project"}, "ground_state": {"method": "r²SCAN+U", "program": "our DFT code", "energy_above_hull_meV_per_atom": 0, "magnetic_order": "ferrimagnetic"}, "notes_on_the_results": {"notes": ["The remaining notes are on the crystal's structure and ground state.", "Its opposed Mn moments are equal, as in an antiferromagnet, and it counts as ferrimagnetic only because no symmetry relates their sites.", "In its magnetic order, a distortion shifts atoms by up to 0.02 Å, which is averaged out in the structure that is given."]}, "run_times": {"this_property": ["Our DFT code, r²SCAN+U single point with Bader charges (48 atoms, 60 k-points, spin-polarised): 6.2 min on 16 vCPUs (Intel Xeon)."]}}